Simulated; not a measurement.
{"formula": "RbBi2", "space_group": "Fd-3m", "property": "sound speeds, the Debye temperature, and rough estimates of the thermal conductivity", "method": {"name": "Christoffel's equation for sound, starting from the crystal as relaxed in vdW-DF-cx", "program": "VASP 6.6.1", "run_in": "vdW-DF-cx", "by_quantity": ["Debye temperature, longitudinal speed of sound, transverse speed of sound: vdW-DF-cx, from the elastic constants"], "in_general": "The elastic constants, from strained cells in the ground state's own method, give the speeds and the Debye temperature. Cahill's model gives the conductivity of a glass, and Slack's formula a rough one for the crystal, with no scattering calculated and the anharmonicity guessed from Poisson's ratio. In our test on 51 measured crystals, with r²SCAN's elastic constants, Slack's was typically off by a factor of 2.6, either way. The ground state's own program gives the stresses. Our own scripts fit the elastic constants to them, and apply the published formulas."}, "structure": {"origin_choice": 2, "cell": {"a": 9.508}, "sites": [["Rb", "8a", 0.125, 0.125, 0.125], ["Bi", "16d", 0.5, 0.5, 0.5]], "relaxed_in": "vdW-DF-cx", "starting_structure": "a calculated one from the Materials Project"}, "values": {"longitudinal_sound_speed_of_a_polycrystal_in_km/s": 2.5, "shear_sound_speed_of_a_polycrystal_in_km/s": 1.21, "Debye_mean_of_the_sound_speeds_in_km/s": 1.36, "highest_sound_speed_in_any_direction_in_km/s": 2.51, "lowest_sound_speed_in_any_direction_in_km/s": 1.2, "acoustic_impedance_of_a_polycrystal_in_MRayl": 19.4, "Debye_temperature_from_the_elastic_constants_in_K": 122, "least_lattice_thermal_conductivity_at_300_K_by_Cahill's_model_in_W/(m_K)": 0.25, "lattice_thermal_conductivity_at_300_K_by_Slack's_formula_in_W/(m_K)": null}, "notes_on_the_results": {"notes": ["Sound, from the elastic constants by VASP's vdW-DF-cx: in a polycrystal 2.50 km/s lengthwise and 1.21 in shear, from a bulk modulus of 33.4 GPa, a shear modulus of 11.3 GPa and a density of 7.78 g/cm³. Its acoustic impedance is 19.4 MRayl.", "The three waves' speeds in km/s are 2.51, 1.20 and 1.20 along a. Over all directions they range from 1.20 to 2.51.", "Debye temperature: 122 K, from a mean speed of 1.36 km/s, which is over the single crystal's directions and weights the slowest waves most.", "Cahill's model gives 0.25 W/(m K) at 300 K for the conductivity that its lattice would have as a glass, which is roughly the least that it could have.", "In vdW-DF-cx it is a metal, whose electrons carry and scatter heat, so Slack's estimate is left out."]}, "run_times": {"this_calculation": ["The learned potential PET-OMat, finite-difference Hessian to precondition DFT's relaxation, 2 runs (6 atoms): 9 s each on 4 vCPUs (AMD EPYC).", "VASP, vdW-DF-cx relaxation in a fixed cell for the elastic constants, 2 runs (6 atoms, 10×10×10 k-mesh, 2 steps): 11 to 13 min each on 16 vCPUs.", "Together these used 6.4 vCPU-hours."]}}